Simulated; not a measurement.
{"material": "PtSTe on PtTeSe", "family": "stacked monolayers of transition-metal dichalcogenides", "design": {"first": "PtTeSe", "second": "PtSTe"}, "what": "The band offsets of one monolayer on another. The barrier for an electron is the second sheet's conduction edge less the first's, and for a hole the first's valence edge less the second's. Where a sheet's two faces are of different elements, the one named last faces the other sheet. A polar sheet's free structure may be given either way up. No sheet's stability was tested. Structures are Cartesian, in Å.", "method": "Each free sheet is relaxed in r²SCAN+rVV10 within its structure type, after a rough relaxation in PBEsol. Its band edges against the vacuum are HSE06's, with r²SCAN's shift by spin–orbit coupling. A slightly strained common cell, relaxed in r²SCAN+rVV10, adds the dipole that joining makes. It stands for a twisted or incommensurate stack, on which the spacing and binding depend. The sheets' mixing of states and screening of each other are left out, as are excitons, and an alloy is one ordered cell. All is in VASP, without spin polarisation.", "check_against_measurements": {"summary": "Five measured barriers for electrons, all between dichalcogenides of Mo, W or Pt, were missed by 0.07 eV on average, and the difference between two that share a sheet by 0.13 eV, against 0.29 for predicting no change. Three are differences of excitons' energies that neglect their binding, so are probably too small (Baranowski 2017, Catanzaro 2023, Zhao 2024), one is converted from a valence offset (Li 2021, with Goryca 2019's gaps), and the only one from tunnelling spectra was missed by 0.26 eV (Zhang 2025). No polar sheet, no sheet of Zr, Hf or Pd, and no gap or binding energy was checked.", "properties": {"barrier for electrons": {"bar": "missed, with only five measured junctions and four independent changes, where it asks for six of each (their error in a change was 0.13 eV, against 0.29 for predicting none)", "least_change_taken_as_resolved": "0.3 eV"}}, "failed": {"barrier for holes": "an error in a change of 1.12 eV, against a bar of 0.35 and 1.07 for predicting no change, mostly through three doubtful measurements among nine"}}, "first": {"name": "PtTeSe", "formula": "PtTeSe", "structure_type": "octahedra, like CdI₂", "edges_against_the_facing_vacuum_eV": {"r2SCAN": {"valence": -5.848, "conduction": -4.722}, "HSE06": {"valence": -5.997, "conduction": -4.565}, "HSE06_with_spin_orbit_shift": {"valence": -5.727, "conduction": -4.596}}, "edges_in_this_cell's_zone": ["Γ", "0.82 Å⁻¹ from Γ"], "gap_eV": 1.131, "least_direct_gap_eV": 1.656, "vacuum_rise_from_far_to_facing_side_eV": 0.883, "before_relaxing": {"symbols": ["Se", "Pt", "Te"], "cell": [[3.6608, 0.0, 0.0], [-1.8304, 3.170346, 0.0], [0.0, 0.0, 17.188142]], "positions": [[-0.0, 2.113564, 7.0], [0.0, 0.0, 8.444454], [1.8304, 1.056782, 10.188142]]}, "relaxed": {"symbols": ["Se", "Pt", "Te"], "cell": [[3.832608, 0.0, 0.0], [-1.916304, 3.319136, 0.0], [0.0, 0.0, 16.727501]], "positions": [[-0.0, 2.212757, 7.0], [-0.0, 0.0, 8.309944], [1.916304, 1.106379, 9.727501]]}}, "second": {"name": "PtSTe", "formula": "PtTeS", "structure_type": "octahedra, like CdI₂", "edges_against_the_facing_vacuum_eV": {"r2SCAN": {"valence": -4.989, "conduction": -3.911}, "HSE06": {"valence": -5.158, "conduction": -3.717}, "HSE06_with_spin_orbit_shift": {"valence": -4.976, "conduction": -3.746}}, "edges_in_this_cell's_zone": ["Γ", "K"], "gap_eV": 1.23, "least_direct_gap_eV": 1.786, "vacuum_rise_from_far_to_facing_side_eV": -1.621, "before_relaxing": {"symbols": ["S", "Pt", "Te"], "cell": [[3.4463, 0.0, 0.0], [-1.72315, 2.984583, 0.0], [0.0, 0.0, 17.243592]], "positions": [[-0.0, 1.989722, 7.0], [0.0, 0.0, 8.359818], [1.72315, 0.994861, 10.243592]]}, "relaxed": {"symbols": ["S", "Pt", "Te"], "cell": [[3.755893, 0.0, 0.0], [-1.877947, 3.252699, 0.0], [0.0, 0.0, 16.6527]], "positions": [[-0.0, 2.168466, 7.0], [-0.0, 0.0, 8.208981], [1.877947, 1.084233, 9.6527]]}}, "alignment": "type II, with electrons in PtTeSe and holes in PtSTe, 0.70 eV apart", "barriers_from_first_into_second_eV": {"electron": 0.528, "hole": -0.429}, "stack": {"principal_strains": [[-0.01, -0.01], [0.0103, 0.0103]], "spacing_A": 3.576, "rigid_binding_meV_per_A2": 15.22, "rise_of_second_sheet_by_the_dipole_eV": -0.321, "before_relaxing": {"symbols": ["Se", "Pt", "Te", "Se", "Pt", "Te", "Se", "Pt", "Te", "Se", "Pt", "Te", "Se", "Pt", "Te", "Se", "Pt", "Te", "Se", "Pt", "Te", "S", "Pt", "Te", "S", "Pt", "Te", "S", "Pt", "Te", "S", "Pt", "Te", "S", "Pt", "Te", "S", "Pt", "Te", "S", "Pt", "Te"], "cell": [[10.039156, 0.0, 0.0], [5.019578, 8.694165, 0.0], [0.0, 0.0, 22.809201]], "positions": [[10.039156, 5.79611, 9.727501], [8.604991, 7.452141, 8.417557], [7.887909, 5.382102, 7.0], [3.585413, 4.554087, 9.727501], [12.190404, 6.210118, 8.417557], [11.473321, 4.140078, 7.0], [7.170826, 3.312063, 9.727501], [5.736661, 4.968094, 8.417557], [5.019578, 2.898055, 7.0], [10.756238, 2.07004, 9.727501], [9.322074, 3.726071, 8.417557], [8.604991, 1.656031, 7.0], [4.302495, 0.828016, 9.727501], [2.86833, 2.484047, 8.417557], [2.151248, 0.414008, 7.0], [12.907486, 8.280157, 9.727501], [6.453743, 1.242024, 8.417557], [10.756239, 7.866149, 7.0], [6.453743, 7.038134, 9.727501], [0.0, 0.0, 8.417557], [4.302496, 6.624125, 7.0], [10.349156, 5.96611, 15.809201], [11.783321, 7.622141, 14.60022], [9.632073, 8.03615, 13.156501], [9.632073, 2.240039, 15.809201], [11.066239, 3.896071, 14.60022], [8.91499, 4.310079, 13.156501], [6.763743, 4.724087, 15.809201], [8.197908, 6.380118, 14.60022], [6.04666, 6.794126, 13.156501], [6.04666, 0.998016, 15.809201], [7.480826, 2.654047, 14.60022], [5.329578, 3.068055, 13.156501], [3.17833, 3.482063, 15.809201], [4.612495, 5.138094, 14.60022], [12.500403, 5.552103, 13.156501], [7.480826, 8.450157, 15.809201], [3.895413, 1.412024, 14.60022], [1.744165, 1.826032, 13.156501], [13.934569, 7.208134, 15.809201], [0.31, 0.17, 14.60022], [8.197908, 0.584008, 13.156501]]}, "relaxed": {"symbols": ["Se", "Pt", "Te", "Se", "Pt", "Te", "Se", "Pt", "Te", "Se", "Pt", "Te", "Se", "Pt", "Te", "Se", "Pt", "Te", "Se", "Pt", "Te", "S", "Pt", "Te", "S", "Pt", "Te", "S", "Pt", "Te", "S", "Pt", "Te", "S", "Pt", "Te", "S", "Pt", "Te", "S", "Pt", "Te"], "cell": [[10.039156, 0.0, 0.0], [5.019578, 8.694165, 0.0], [0.0, 0.0, 22.966217]], "positions": [[10.042084, 5.796643, 9.783985], [8.608348, 7.454507, 8.447421], [7.888568, 5.385155, 7.002665], [3.587558, 4.551252, 9.780796], [12.190932, 6.207148, 8.447436], [11.470943, 4.138718, 7.0], [7.174716, 3.311557, 9.783431], [5.738543, 4.965865, 8.449308], [5.018785, 2.89694, 7.006905], [10.745775, 2.075631, 9.774163], [9.31977, 3.727343, 8.447643], [8.603446, 1.658088, 7.005003], [4.299686, 0.833761, 9.781099], [2.867864, 2.485167, 8.449615], [2.15134, 0.414097, 7.005552], [12.903041, 8.267895, 9.773939], [6.45266, 1.24171, 8.451267], [10.760466, 7.865376, 7.002914], [6.462085, 7.041678, 9.763559], [-0.001538, 0.000445, 8.447814], [4.302619, 6.622251, 7.004848], [10.35142, 5.96659, 15.959806], [11.782763, 7.624202, 14.770378], [9.633663, 8.033673, 13.34927], [9.630561, 2.242138, 15.961761], [11.065925, 3.89686, 14.767541], [8.912957, 4.306573, 13.346182], [6.761115, 4.727662, 15.963677], [8.199521, 6.377869, 14.769467], [6.040715, 6.789216, 13.367916], [6.048755, 0.998653, 15.966217], [7.479019, 2.655613, 14.772162], [5.327622, 3.065778, 13.347088], [3.176341, 3.477486, 15.963269], [4.608812, 5.135457, 14.772608], [12.496998, 5.556577, 13.34876], [7.482611, 8.449801, 15.963225], [3.89828, 1.410241, 14.772291], [1.755027, 1.824384, 13.356423], [13.934952, 7.20752, 15.964594], [0.311285, 0.172132, 14.772483], [8.198645, 0.59365, 13.357426]]}}, "run_times": ["r²SCAN+rVV10 relaxation of a free sheet in VASP, on 8×8 k-points, 2 runs (3 atoms): 278 to 341 s each on 16 vCPUs (AMD EPYC, Intel Xeon).", "r²SCAN and HSE06 bands of a free sheet in VASP, on 12×12 k-points, 2 runs (3 atoms): 87 to 122 s each on 16 vCPUs (AMD EPYC, Intel Xeon).", "r²SCAN bands of a free sheet with spin–orbit coupling in VASP, on 24×24 k-points, 2 runs (3 atoms): 206 to 518 s each on 16 vCPUs (AMD EPYC, Intel Xeon).", "r²SCAN+rVV10 search for the stack's spacing in VASP, on 2×2 k-points (42 atoms): 1,185 s on 16 vCPUs (AMD EPYC).", "r²SCAN+rVV10 relaxation of the stack in VASP, on 2×2 k-points (42 atoms): 805 s on 16 vCPUs (AMD EPYC).", "r²SCAN+rVV10 energy and dipole of the stack in VASP, on 2×2 k-points (42 atoms): 374 s on 16 vCPUs (AMD EPYC).", "r²SCAN+rVV10 energy and dipole of the stack's lower sheet in VASP, on 2×2 k-points (21 atoms): 191 s on 16 vCPUs (AMD EPYC).", "r²SCAN+rVV10 energy and dipole of the stack's upper sheet in VASP, on 2×2 k-points (21 atoms): 164 s on 16 vCPUs (Intel Xeon)."]}